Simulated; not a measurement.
{"formula": "Cu2CdGeSe2S2", "space_group": "C2", "property": "point defect", "of": {"defect": "Mg on Cu's site"}, "method": {"name": "r²SCAN supercell at one k-point, searched from several starting structures in PBEsol, corrected for its size, and set against HSE06's band edges", "program": "VASP 6.6.1, with our DFT code for the band edges and the permittivity, and pydefect 0.10.1 for the correction", "known_error": "Twenty donors' levels were 0.15 eV from measured ones on average, but the seven deeper than 0.1 eV were 0.4 off and the worst 1.4; formation energies were 0.5 eV off for Schottky and Frenkel pairs, nearly all in halides, and a like calculation of neutral oxygen vacancies was 0.8 eV off."}, "notes": ["Only the nearest neighbours are listed, so longer bonds may be left out.", "The remaining notes are on the crystal's structure and ground state.", "r²SCAN puts Cu's and Ag's filled d levels too high, so such a compound's gap is typically 0.6 to 1.1 eV too narrow, and can close."], "caution": "Some of these results are doubtful; see the notes after them.", "structure": {"cell": {"a": 12.092, "b": 5.626, "c": 5.64, "beta": 117.02}, "sites": [["Cu", "4c", 0.2505, 0, 0.2798], ["Cd", "2a", 0, 0.4955, 0], ["Ge", "2b", 0, 0.015, 0.5], ["Se", "4c", 0.1381, 0.7775, 0.8663], ["S", "4c", 0.1313, 0.2344, 0.4021]], "relaxed_in": "r²SCAN", "starting_structure": "a calculated one from the Open Quantum Materials Database"}, "values": {"host_band_gap_eV": 1.2, "stable_charges": [1, 0], "transition_levels": [{"charges": "+1/0", "above_valence_band_eV": 1.19, "below_conduction_band_eV": 0.01, "kind": "shallow donor"}], "formation_energy_with_fermi_level_at_valence_band_top_eV": {"+1": -0.03, "0": 1.16}, "formation_energy_with_fermi_level_in_mid_gap_eV": 0.57, "growth_for_these_energies": {"favours_the_defect": "most", "chemical_potentials_from_elements_at_0_K_eV": {"Mg": -2.67, "Cu": -0.2}, "in_equilibrium_with": ["the phases into which the crystal would decompose, in its place", "elemental Ge", "solid GeSe₂ from the Materials Project", "solid Cu₅Ge₂S₇ (structure by analogy)", "solid Cu₅Ge₂Se₇ (structure by analogy)", "solid Mg₂GeS₄ from the Materials Project"]}}, "ground_state": {"method": "r²SCAN", "program": "our DFT code", "energy_above_hull_meV_per_atom": 12, "magnetic_order": "none"}, "notes_on_the_results": {"notes": ["Charges from +1 to −1 were calculated, in a supercell of 48 atoms whose images lie 10.4 Å apart. There, at one mean-value k-point, away from Γ, VASP relaxed eleven defect structures with PBEsol, and then, with r²SCAN, the best at each charge that the defect held. A relaxation stops, often at its first step in the second functional, once it is predicted to gain under 4 meV more in the first or 8 meV in the second, and that gain is counted. One that runs out of steps may have up to 50 meV left. The size correction (after Kumagai and Oba) uses a static permittivity of 11.2 to 11.5 by axis, from our DFT code's perturbation theory with r²SCAN. That functional gives this crystal a direct gap of only 0.44 eV, so the permittivity is a rough one, from a coarse k-mesh that avoids the points of high symmetry.", "Aligned by the mean electrostatic potential, HSE06's valence-band top lies 0.59 eV below r²SCAN's, and its conduction-band bottom 0.15 eV above r²SCAN's, whose gap is 0.46 eV with the supercell's settings. Unless it is said below, a deep level stays put while those edges move, so its depth changes by that edge's shift.", "The level (+1/0) is shallow: no deeper state of its electron was found by a search that began in PBEsol, and a hydrogen-like model with a calculated band mass of 0.12 free-electron masses binds it by roughly 0.013 eV.", "At a charge of +1, it has 2 S at 2.42 Å and 2 Se at 2.53 Å, where Cu had 2 S at 2.28 Å and 2 Se at 2.44 Å.", "These energies put the crystal 12 meV per atom above its competing phases of other formulas, which is within the functional's error, so it is taken as level with them, which narrows the chemical potentials' range or fixes them.", "These numbers aren't settled, and are only for information. With the Fermi level at the valence-band top, the formation energy came out at 3.26 eV at a charge of −1.", "With the Fermi level less than 0.03 eV above the valence-band top its energy is below zero, so it would form until it had pushed the Fermi level back."]}, "run_times": {"this_property": ["Our DFT code, r²SCAN single point (8 atoms, 60 k-points): 11 s on 4 vCPUs (Intel Xeon 6975P-C).", "Our DFT code, HSE06 single point with band energies (8 atoms, 5×5×5 k-mesh, bands at 2 k-points): 2.0 min on 16 vCPUs (AMD EPYC).", "Our DFT code, r²SCAN single point with band energies (8 atoms, 5×5×5 k-mesh, bands at 4 k-points): 14 s on 4 vCPUs (AMD EPYC).", "Our DFT code, r²SCAN DFPT permittivity and Born charges with their ground state (8 atoms, 48 k-points): 1.8 min on 16 vCPUs (AMD EPYC).", "Our DFT code, r²SCAN DFPT Γ-point phonons with their ground state (8 atoms, 48 k-points): 12 min on 16 vCPUs (AMD EPYC).", "pydefect, finite-size charge corrections, 18 runs: 2 to 3 s each on 4 vCPUs, summing to 46 s.", "Its runs, timed or not, include those on the perfect crystal, and any on an element, but not those behind its hull of competing phases."]}}